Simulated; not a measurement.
{"formula": "Na2LiSbCl6", "space_group": "R3", "property": "relaxed structure and formation energy", "method": {"name": "r²SCAN+rVV10", "program": "dft"}, "notes": ["A learned potential took the relaxation's first steps, and DFT finished it. No distortion of lower symmetry was looked for, except any that an order of spins or orbitals brings, so the crystal may be unstable against one.", "The values with spin–orbit coupling rest on a further run, with no atom moved. All the others leave it out.", "The hull is built from a list of measured and predicted phases of these elements, in the same method. Most of those were relaxed by a learned potential and then loosely by DFT, which in a few left the potential's cell as it was.", "A label such as Na1 counts that element's sites, in the structure's order.", "The formation energy is relative to bcc Na, bcc Li, rhombohedral Sb and Cl₂ molecules.", "The gap of a halide in r²SCAN+rVV10 is typically 25 to 35% too narrow, by our tests.", "With spin–orbit coupling a gap in r²SCAN+rVV10 is usually too narrow, so it needn't be nearer the real one than the gap without."], "caution": "Some of these results are doubtful; see the notes after them.", "structure": {"cell": {"a": 6.784, "c": 18.097}, "sites": [["Na", "3a", 0, 0, 0], ["Na", "3a", 0, 0, 0.4966], ["Li", "3a", 0, 0, 0.2916], ["Sb", "3a", 0, 0, 0.801], ["Cl", "9b", 0.027, 0.7029, 0.8934], ["Cl", "9b", 0.0293, 0.3174, 0.3902]], "relaxed_in": "r²SCAN+rVV10", "before_relaxation": {"source": "a calculated one from the Alexandria database", "space_group": "R3", "cell": {"a": 6.935, "c": 19.808}, "sites": [["Na", "3a", 0, 0, 0], ["Na", "3a", 0, 0, 0.4958], ["Li", "3a", 0, 0, 0.2328], ["Sb", "3a", 0, 0, 0.8091], ["Cl", "9b", 0.0103, 0.6933, 0.9003], ["Cl", "9b", 0.0255, 0.3412, 0.4077]]}}, "values": {"formation_energy_eV_per_atom": -1.685, "energy_above_hull_meV_per_atom": 38, "cohesive_energy_eV_per_atom": 3.14, "band_gap_eV": 3.74, "gap_is_direct": false, "least_direct_gap_eV": 3.85, "density_g_per_cm3": 2.68, "volume_Å3_per_atom": 24.04, "magnetic_order": "none", "formation_energy_with_spin_orbit_eV_per_atom": -1.681, "band_gap_with_spin_orbit_eV": 3.46, "least_direct_gap_with_spin_orbit_eV": 3.63, "dimensions_of_bonding": 3, "is_polar": true, "nearest_neighbours_Å": {"Li–Cl": 2.5, "Sb–Cl": 2.64, "Na–Cl": 2.72}, "neighbours": {"Na1": "6 Cl (3 at 2.72 and 3 at 2.86 Å) [NaCl₆ octahedron, angles 80 to 107°]", "Na2": "6 Cl (3 at 2.73 and 3 at 2.82 Å) [NaCl₆ octahedron, angles 79 to 104°]", "Li": "6 Cl (3 at 2.50 and 3 at 2.73 Å) [LiCl₆ octahedron, angles 82 to 100°]", "Sb": "6 Cl (3 at 2.64 and 3 at 2.69 Å) [SbCl₆ octahedron, angles 86 to 94°]", "Cl1": "1 Li at 2.50 Å, 1 Sb at 2.69 Å and 2 Na at 2.73 and 2.86 Å", "Cl2": "1 Sb at 2.64 Å, 2 Na at 2.72 and 2.82 Å and 1 Li at 2.73 Å"}, "shortest_distances_of_other_pairs_Å": {"Na–Sb": 3.6, "Na–Li": 3.71}, "lowest_mixture_of_other_formulas": [{"formula": "NaCl", "space_group": "Fm-3m", "share_of_atoms": 0.4, "formation_energy_eV_per_atom": -2.147, "structure_is_from": "the Materials Project"}, {"formula": "SbCl3", "space_group": "Pnma", "share_of_atoms": 0.4, "formation_energy_eV_per_atom": -1.099, "structure_is_from": "the Materials Project"}, {"formula": "LiCl", "space_group": "Fm-3m", "share_of_atoms": 0.2, "formation_energy_eV_per_atom": -2.126, "structure_is_from": "the Materials Project"}], "energy_above_that_mixture_meV_per_atom": 38}, "notes_on_the_results": {"notes": ["The crystal's relaxation moved far from the starting structure.", "Through its 6 Cl, Na1 shares a face with 1 Sb, edges with 3 Li, and corners with 6 Na (Na–Cl–Na 125 to 126°) and 3 Sb. Through its 6 Cl, Na2 shares a face with 1 Li, edges with 3 Sb, and corners with 6 Na (Na–Cl–Na 125 to 126°) and 3 Li. Through its 6 Cl, Li shares a face with 1 Na, edges with 3 Na, and corners with 3 Na and 6 Sb. Through its 6 Cl, Sb shares a face with 1 Na, edges with 3 Na, and corners with 3 Na and 6 Li.", "Another structure of this formula, one from the Materials Project in space group Fm-3m, lies 144 meV per atom above the crystal.", "No moments survive from a start with parallel spins.", "The band gap is indirect, from a point near k = (0, 0.33, 1.33) to the zone-boundary point k = (0.5, 0, 0.5). The least direct gap lies at the zone-boundary point k = (0, 0.5, 1). Here k is in the reciprocal axes of the conventional cell."], "on_the_method": {"known_error": "On compounds with a large volume per atom in our tests, it missed measured formation enthalpies by 0.06 eV per atom and volumes by 1.7% on average. Its competing phases and elements may have used any of our builds. Put on one zero, their energies agreed within 0.13 meV per atom in nine of ten, but about one magnetic run in fifty ended in another state."}}, "run_times": {"relaxation_and_ground_state": ["The learned potential PET-MAD, first guess at the structure, which DFT may not use (10 atoms): 10 s on 4 vCPUs (Intel Xeon).", "r²SCAN+rVV10 single point, 3 runs (10 atoms): from 5 s (3×3×3 k-mesh) to 21 s (196 k-points) on 4 vCPUs (Intel Xeon), summing to 37 s.", "r²SCAN+rVV10 relaxation, 2 runs (10 atoms, 50 k-points): 8 s (2 steps) and 15 s (12 steps) on 16 vCPUs (Intel Xeon).", "r²SCAN+rVV10 single point with band energies, 2 runs (10 atoms, 50 k-points): 11 s (bands at 42 k-points) and 18 s (bands at 32 k-points) on 4 vCPUs (Intel Xeon).", "r²SCAN+rVV10+SOC single point with band energies, 2 runs (10 atoms, 3×3×3 k-mesh): 8 s (bands at 10 k-points) and 14 s (with a search for the band edges over many further k-points) on 16 vCPUs (Intel Xeon).", "Together these used 17 vCPU-minutes."]}}